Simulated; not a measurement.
{"formula": "AgAlTeS", "space_group": "Cc", "property": "phonon spectrum", "method": {"name": "harmonic phonons by finite displacements in r²SCAN+rVV10", "program": "The DFT code for the forces and phonopy 4.13 for the dynamical matrices, with our own scripts for the force constants, their interpolation and the sums", "known_error": "In our tests of r²SCAN on insulators without moments, the highest optical frequency at Γ, without any longitudinal shift, was typically 1.3% from the measured one (91 crystals) and the entropy at 298 K 1.2% (62), with nine in ten within about 6 and 4%, but one soft polar mode was 30% too low. Those tests had phonopy's usual interpolation, and not this one, which hasn't been tested against measurement. It's least sure for the softest sound waves, which it can make too stiff or too soft, and so for the displacements, above all in layers, chains or molecules."}, "notes": ["The force constants are from frozen waves at 6 distinct wavevectors, on a superlattice that is at least 12 Å across.", "The LO–TO splitting is from Born charges and ε∞ found by perturbation theory with r²SCAN.", "The optical frequencies at Γ are without the shift of the longitudinal modes.", "The sums over the modes are given whether or not the crystal survives to each temperature, and leave out anharmonicity and thermal expansion.", "An instability between the calculated wavevectors could be missed, as could a weak one to a uniform strain.", "The Debye temperature is that of a Debye spectrum with the same mean frequency, and can lie far from the usual one, which rests on the sound waves.", "Wavevectors q are in the reciprocal axes of the conventional cell. After ≡ comes the shortest equivalent one.", "The values leave out spin–orbit coupling.", "The remaining notes are on the crystal's structure and ground state.", "r²SCAN+rVV10 puts Cu's and Ag's filled d levels too high, so such a compound's gap is typically 0.6 to 1.1 eV too narrow, and can close."], "structure": {"cell": {"a": 8.503, "b": 8.535, "c": 6.848, "beta": 125.71}, "sites": [["Ag", "4a", 0, 0.1505, 0], ["Al", "4a", 0.0387, 0.3913, 0.498], ["Te", "4a", 0.1625, 0.1333, 0.746], ["S", "4a", 0.1348, 0.3997, 0.2505]], "relaxed_in": "r²SCAN+rVV10", "starting_structure": "a calculated one from the Open Quantum Materials Database"}, "values": {"has_imaginary_modes": false, "highest_frequency_cm-1": 466, "optical_frequencies_at_gamma_cm-1": [34, 35, 57, 65, 90, 97, 124, 129, 135, 138, 209, 218, 221, 227, 249, 299, 324, 376, 395, 412, 429], "highest_longitudinal_frequency_at_gamma_cm-1": 466, "frequencies_at_zone_boundary_cm-1": {"q = (1/2, 1/2, 1/2)": [29, 37, 44, 54, 58, 68, 72, 90, 111, 120, 126, 127, 165, 174, 220, 224, 231, 242, 298, 325, 379, 399, 433, 440], "q = (0, 0, 1/2)": [32, 32, 48, 48, 53, 53, 80, 80, 120, 120, 127, 127, 162, 162, 222, 222, 237, 237, 317, 317, 394, 394, 439, 439], "q = (1, 0, 0) ≡ (0, 1, 0)": [32, 36, 38, 45, 48, 51, 75, 104, 112, 114, 124, 132, 134, 192, 220, 221, 241, 251, 301, 333, 370, 416, 424, 429], "q = (1/2, 1/2, 0)": [33, 38, 43, 49, 58, 65, 84, 98, 104, 114, 120, 124, 136, 202, 220, 223, 231, 247, 312, 321, 382, 408, 423, 430], "q = (1, 0, 1/2)": [34, 34, 42, 42, 51, 51, 81, 81, 116, 116, 130, 130, 172, 172, 219, 219, 242, 242, 317, 317, 388, 388, 433, 433]}, "dispersion_cm-1": {"(ζ, 0, 0)": {"ζ = 0": [0, 0, 0, 34, 35, 57, 65, 90, 98, 124, 130, 135, 139, 209, 221, 221, 230, 249, 320, 324, 393, 395, 412, 429], "ζ = 1/4*": [20, 21, 33, 39, 49, 57, 68, 88, 99, 120, 129, 133, 137, 208, 220, 222, 231, 248, 320, 323, 391, 399, 414, 429], "ζ = 1/2*": [30, 31, 40, 48, 56, 57, 83, 91, 103, 113, 126, 132, 135, 202, 221, 222, 232, 248, 317, 322, 386, 406, 418, 430], "ζ = 3/4*": [32, 35, 44, 45, 52, 53, 76, 101, 111, 113, 125, 133, 133, 195, 220, 222, 237, 250, 307, 328, 377, 413, 422, 429], "ζ = 1": [32, 36, 38, 45, 48, 51, 75, 104, 112, 114, 124, 132, 134, 192, 220, 221, 241, 251, 301, 333, 370, 416, 424, 429]}, "(0, ζ, 0)": {"ζ = 0": [0, 0, 0, 34, 35, 58, 65, 91, 97, 125, 129, 135, 138, 209, 218, 222, 227, 253, 299, 329, 376, 406, 429, 434], "ζ = 1/4*": [17, 22, 32, 38, 41, 60, 67, 88, 99, 123, 126, 132, 140, 207, 218, 224, 228, 252, 299, 328, 376, 408, 428, 433], "ζ = 1/2*": [29, 33, 35, 43, 58, 65, 75, 85, 103, 118, 122, 129, 139, 202, 219, 224, 233, 252, 300, 329, 374, 412, 426, 430], "ζ = 3/4*": [34, 35, 39, 45, 51, 59, 75, 102, 106, 115, 123, 129, 137, 195, 220, 222, 238, 252, 300, 332, 371, 416, 424, 429], "ζ = 1": [32, 36, 38, 45, 48, 51, 75, 104, 112, 114, 124, 132, 134, 192, 220, 221, 241, 251, 301, 333, 370, 416, 424, 429]}, "(0, 0, ζ)": {"ζ = 0": [0, 0, 0, 34, 35, 57, 65, 90, 98, 124, 131, 135, 139, 209, 220, 221, 231, 249, 315, 324, 376, 395, 412, 453], "ζ = 1/8*": [15, 16, 26, 35, 38, 57, 65, 89, 99, 124, 129, 134, 140, 205, 220, 222, 231, 248, 314, 324, 379, 394, 416, 452], "ζ = 1/4*": [26, 27, 38, 38, 47, 56, 71, 86, 104, 122, 126, 133, 143, 196, 221, 222, 232, 245, 314, 322, 384, 394, 424, 449], "ζ = 3/8*": [30, 31, 45, 46, 50, 54, 78, 83, 116, 121, 124, 131, 149, 180, 221, 221, 234, 241, 315, 319, 390, 394, 432, 445], "ζ = 1/2": [32, 32, 48, 48, 53, 53, 80, 80, 120, 120, 127, 127, 162, 162, 222, 222, 237, 237, 317, 317, 394, 394, 439, 439]}}, "density_of_states": {"bin_width_cm-1": 25, "percent_of_modes": [1, 16, 10, 7, 11, 9, 2, 3, 9, 8, 0, 0, 6, 1, 0, 5, 4, 7, 0]}, "mean_frequency_cm-1": 185, "mean_frequency_by_element_cm-1": {"Ag": 73, "Al": 302, "Te": 112, "S": 255}, "debye_temperature_of_the_mean_frequency_K": 356, "widest_gap_cm-1": 45, "branch_groups": [{"branches": 18, "range_cm-1": [0, 253], "kinetic_energy_percent": {"Ag": 33, "Te": 32, "S": 24, "Al": 11}}, {"branches": 2, "range_cm-1": [298, 333], "kinetic_energy_percent": {"Al": 86, "Te": 11}}, {"branches": 4, "range_cm-1": [370, 466], "kinetic_energy_percent": {"Al": 59, "S": 40}}], "zero_point_energy_meV_per_atom": 34.5, "vibrational_free_energy_meV_per_atom": {"50 K": 33, "100 K": 27, "200 K": 5, "298 K": -28, "600 K": -171, "1000 K": -418}, "vibrational_entropy_J_per_K_mol_atoms": {"50 K": 6.8, "100 K": 15.2, "200 K": 27.7, "298 K": 36.4, "600 K": 53.0, "1000 K": 65.5}, "isochoric_heat_capacity_J_per_K_mol_atoms": {"50 K": 9.1, "100 K": 15.1, "200 K": 20.7, "298 K": 22.8, "600 K": 24.3, "1000 K": 24.7}, "isochoric_specific_heat_at_298_K_J_per_g_K": 0.309, "mean_on_site_force_constant_N_per_m": {"Ag": 48, "Al": 166, "Te": 128, "S": 145}, "rms_displacement_along_one_axis_at_298_K_Å": {"Ag": 0.167, "Al": 0.11, "Te": 0.118, "S": 0.115}, "rms_displacement_along_one_axis_at_0_K_Å": {"Ag": 0.054, "Al": 0.054, "Te": 0.041, "S": 0.054}, "rms_displacement_by_axis_at_298_K_Å": {"Ag": {"a": 0.163, "b": 0.165, "c": 0.168}, "Al": {"a": 0.111, "b": 0.111, "c": 0.105}, "Te": {"a": 0.112, "b": 0.113, "c": 0.13}, "S": {"a": 0.114, "b": 0.115, "c": 0.103}}}, "ground_state": {"method": "r²SCAN+rVV10", "program": "dft", "energy_above_hull_meV_per_atom": 61, "magnetic_order": "none"}, "notes_on_the_results": {"notes": ["For the interpolation, each force constant, apart from the dipoles' part, which is summed by Ewald's method, is shared among its pair's periodic images, with weights that fall as the seventh power of their distance, and the shares are then adjusted to meet Born and Huang's conditions of rotational invariance and zero stress. That leaves the modes at the superlattice's own wavevectors as they were calculated.", "The zone's boundary is listed only where a wave doubles the cell. The softest mode there has 52% of its kinetic energy on Ag and 41% on Te. Ag moves furthest.", "The dispersion's lines are in the reciprocal axes of the conventional cell, and run from Γ up to the wave that doubles the primitive cell. A point with * is interpolated, which is least sure for the lowest branches, and can make a real mode imaginary, or an imaginary one real. At ζ = 0 the longitudinal modes have their shift for that direction."]}, "run_times": {"this_property": ["r²SCAN+rVV10 single point, 25 runs (8 atoms, 128 k-points): 16 to 31 s each on 4 vCPUs (AMD EPYC), summing to 11 min.", "r²SCAN+rVV10 single point, 86 runs (16 atoms, 64 k-points): 12 to 23 s each on 16 vCPUs (AMD EPYC), summing to 24 min.", "r²SCAN DFPT permittivity and Born charges with their ground state (8 atoms, 75 k-points, 320-point k-mesh for the density and further k-points of its own for the field's response): 60 s on 16 vCPUs (AMD EPYC).", "phonopy, phonon spectrum and thermal properties from given force constants (8 atoms): 2 s on 4 vCPUs (Intel Xeon).", "phonopy, phonon spectrum and thermal properties from given force constants (8 atoms): 12 s on 1 vCPU (Intel Xeon).", "phonopy, phonon density of states from given force constants (8 atoms): 5 s on 1 vCPU (Intel Xeon).", "phonopy, phonon dispersion from given force constants (8 atoms): 1 s on 1 vCPU (Intel Xeon).", "Together these used 7.4 vCPU-hours."]}}